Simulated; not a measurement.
{"formula": "TlCeCu2F8", "space_group": "I422", "property": "band gap", "method": {"name": "HSE06, without phonons or spin–orbit coupling", "program": "dft", "known_error": "In our tests on 44 magnetic insulators of 3d metals, HSE06 missed the measured gap, mostly an edge of absorption, by 0.7 eV on average, and was usually too wide."}, "notes": ["The least direct gap is taken within one spin.", "Spin–orbit coupling, which is left out, may narrow this gap.", "In our tests on 202 insulators with thallium, it took 0.15 eV off the gap in the median, and up to 1.0.", "Coordinates of k are in the reciprocal axes of the conventional cell.", "The remaining notes are on the crystal's structure and ground state.", "r²SCAN+U can choose the wrong magnetic order, or give one to a crystal that really has none."], "caution": "The crystal's structure or ground state is in some doubt; see the notes after the results.", "structure": {"cell": {"a": 5.909, "c": 10.501}, "sites": [["Tl", "2a", 0, 0, 0], ["Ce", "2b", 0, 0, 0.5], ["Cu", "4d", 0, 0.5, 0.25], ["F", "16k", 0.1325, 0.3081, 0.6257]], "relaxed_in": "r²SCAN+U (U = 1 eV on Ce)", "starting_structure": "a calculated one, made by putting other elements into a structure from the Materials Project or the Crystallography Open Database and relaxing it with the learned potential PET-OMat"}, "values": {"band_gap_eV": 1.9, "gap_type": "indirect, but nearly direct", "valence_top_at": "zone-boundary point k = (0.5, 0, 0.5)", "conduction_bottom_at": "zone-boundary point k = (0.5, 0.5, 0)", "least_direct_gap_eV": 1.92, "least_direct_gap_at": "zone-boundary point k = (0.5, 0.5, 0)", "band_gap_with_spin_orbit_eV": null, "sizes_of_the_largest_moments_within_atomic_spheres_μB": {"Ce": 0.93, "Cu": 0.81}}, "ground_state": {"method": "r²SCAN+U", "program": "dft", "energy_above_hull_meV_per_atom": 39, "band_gap_eV": 0.13, "band_gap_with_spin_orbit_eV": 0.11, "magnetic_order": "ferrimagnetic", "kind_of_order_is_decided_in_this_method": false}, "notes_on_the_results": {"notes": ["Both edges belong to the minority spin.", "HSE06 with spin–orbit coupling isn't set up here for magnets. The change that the coupling makes in r²SCAN+U would leave a gap of 1.89 eV, but what it does to this partly filled shell there needn't hold in HSE06.", "The remaining notes are on the crystal's structure and ground state.", "The magnetic order is undecided, since the lowest states are too close to rank with confidence.", "The gap depends on the order: in r²SCAN+U and on the same k-points, another state, with opposed spins and no net moment, has a gap that is 0.08 eV wider.", "An order of the f orbitals shifts atoms by up to 0.03 Å, which is averaged out in the structure that is given."]}, "run_times": {"this_property": ["HSE06 single point with band energies, 2 runs (12 atoms, 45 k-points, spin-polarised): 6.6 min (bands at 5 k-points) and 8.1 min (bands at 7 k-points) on 16 vCPUs (AMD EPYC)."]}}